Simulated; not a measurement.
{"formula": "HgGa4P4Se", "space_group": "R3m", "property": "point defect", "of": {"defect": "Ga vacancy", "site": ["Ga", "3a", 0, 0, 0.5885]}, "method": {"name": "r²SCAN supercell at one k-point, searched from several starting structures in PBEsol, corrected for its size, and set against HSE06's band edges", "program": "VASP 6.6.1, with our DFT code for the band edges and the permittivity, and pydefect 0.10.1 for the correction"}, "notes": ["The remaining notes are on the crystal's structure and ground state.", "With spin–orbit coupling a gap in r²SCAN is usually too narrow, so it needn't be nearer the real one than the gap without."], "caution": "Some of these results are doubtful; see the notes after them.", "structure": {"cell": {"a": 3.904, "c": 49.27}, "sites": [["Hg", "3a", 0, 0, 0], ["Ga", "3a", 0, 0, 0.1919], ["Ga", "3a", 0, 0, 0.398], ["Ga", "3a", 0, 0, 0.5885], ["Ga", "3a", 0, 0, 0.795], ["P", "3a", 0, 0, 0.0494], ["P", "3a", 0, 0, 0.2399], ["P", "3a", 0, 0, 0.4461], ["P", "3a", 0, 0, 0.843], ["Se", "3a", 0, 0, 0.6374]], "relaxed_in": "r²SCAN", "starting_structure": "a calculated one, made by putting other elements into a structure from the Materials Project or the Crystallography Open Database and relaxing it with the learned potential PET-OMat"}, "values": {"host_band_gap_eV": 1.63, "stable_charges": null, "transition_levels": [{"charges": "+2/0", "above_valence_band_eV": 0.1, "below_conduction_band_eV": 1.53}, {"charges": "0/-1", "above_valence_band_eV": 0.41, "below_conduction_band_eV": 1.23}, {"charges": "-1/-2", "above_valence_band_eV": null, "below_conduction_band_eV": null}, {"charges": "-2/-3", "above_valence_band_eV": null, "below_conduction_band_eV": null}], "formation_energy_with_fermi_level_at_valence_band_top_eV": {"+3": 1.71, "+2": 1.52, "+1": 1.7, "0": 1.73, "-1": 2.14, "-2": null, "-3": 4.31}, "formation_energy_with_fermi_level_in_mid_gap_eV": null, "growth_for_these_energies": {"favours_the_defect": "most", "chemical_potentials_from_elements_at_0_K_eV": {"Ga": -1.04}, "in_equilibrium_with": ["the phases into which the crystal would decompose, in its place", "elemental Hg", "solid GaP from the Materials Project", "solid HgP₂ (structure by analogy)"]}, "unpaired_electrons": {"+2": 1, "0": 1, "-1": 0, "-2": 1, "-3": 0}}, "ground_state": {"method": "r²SCAN", "program": "our DFT code", "energy_above_hull_meV_per_atom": 29, "magnetic_order": "none"}, "notes_on_the_results": {"notes": ["Charges from +3 to −3 were calculated, in a supercell of 70 atoms whose images lie 10.3 Å apart. There, at one mean-value k-point, away from Γ, VASP relaxed 31 defect structures with PBEsol, and then, with r²SCAN, the best at each charge that the defect held. A relaxation stops, often at its first step in the second functional, once it is predicted to gain under 4 meV more in the first or 8 meV in the second, and that gain is counted. One that runs out of steps may have up to 50 meV left. The size correction (after Kumagai and Oba) uses a static permittivity of 12.9 to 14.5 by axis. Of three sites it is on the one that is lowest at a charge of −3, by 0.56 and 0.73 eV in PBEsol. Its other charges were started only there, and on another site its levels may differ. Of the four sites that Ga has, only three were calculated.", "Aligned by the mean electrostatic potential, HSE06's valence-band top lies 0.26 eV below r²SCAN's, and its conduction-band bottom 0.20 eV above r²SCAN's, whose gap is 1.18 eV with the supercell's settings. These values leave out spin–orbit coupling, which narrows the ground state's gap by 0.11 eV. Unless it is said below, a deep level stays put while those edges move, so its depth changes by that edge's shift.", "The level (+2/0) takes more than one electron at once, but there the charge +1 lies 0.08 eV higher, so near that a negative U isn't shown.", "At a charge of −3, its 3 nearest P (at first 2.38 Å away) move about 0.15 Å inwards, and its nearest Se (at first 2.41 Å away) moves about 0.2 Å inwards. At a charge of −1, one Se atom nearby moves 2.1 Å, into the empty site, and then has 2 P at 2.32 Å. At a charge of 0, with one unpaired electron and 79% of the atoms' spin on one P and one Se, one Se atom nearby moves 2.2 Å, into the empty site, and then has 2 P at 2.33 Å. At a charge of +2, with one unpaired electron and 80% of the atoms' spin on three P and one Se, one Se atom nearby moves 2.5 Å, into the empty site, and then has 3 P at 2.42 to 2.52 Å.", "These energies put the crystal 29 meV per atom above its competing phases of other formulas, which is within the functional's error, so it is taken as level with them, which narrows the chemical potentials' range or fixes them.", "The following capture's numbers are only for information, and aren't settled, since the energy of one of its two charges isn't. At a charge of −3 the defect can capture a hole from the valence-band top, which frees 0.84 eV. Its luminescence isn't settled, since with the atoms held the charge of −2 came out below its relaxed state, so these numbers are only for information. The relaxation is −0.22 eV within the cell, and 0.03 eV with the correction for its size, which would put the emission's peak at 0.81 eV. This capture is at the level (−2/−3), 0.84 eV above the valence-band top and 0.79 eV below the conduction-band bottom. That isn't among the levels above, since the state at a charge of −2 misses being stable by 0.24 eV where it comes nearest. In that state, with one unpaired electron and 74% of the atoms' spin on one Se and one P, one Se atom nearby moves 2.0 Å, into the empty site, and then has 1 P at 2.22 Å.", "At a charge of −1 or above, the vacancy's holes can bond the anions around it in many ways. So further starting structures brought those anions together, or moved one towards the empty site. The most promising new structures, if any, were also relaxed in r²SCAN, and count where it finds them clearly lower. A still lower one isn't ruled out. That near the valence-band top, and at so high a charge, (+2/0) may not lie in the gap at all, given the error of the correction for the cell's size.", "At a charge of −2 the search missed a lower structure, that of the next charge, so its energy and levels aren't settled. That charge may be the lowest in mid-gap, so the energy there isn't settled.", "These numbers aren't settled, and are only for information. The charges that came out stable are +2, 0, −1 and −3. With the Fermi level at the valence-band top, the formation energy came out at 3.47 eV at a charge of −2. Counted from the valence-band top, the runs put the level (−1/−3) at 1.09 eV. In mid-gap the formation energy came out at 1.32 eV.", "With the Fermi level less than 0.20 eV below the conduction-band bottom its energy is below zero, so it would form until it had pushed the Fermi level back.", "At a charge of +3, where it isn't stable, the last carriers may be the band's own, which only so small a cell holds near the defect. The level (+2/0) lies inside r²SCAN's own valence band, and would leave the gap if it moved with that edge to HSE06's. At a charge of +2 it has in effect become Se on Ga's site beside a vacancy of Se. No barrier to that change was calculated, so a plain vacancy may persist, with other levels. Only the nearest neighbours are listed, so longer bonds may be left out.", "The remaining notes are on the crystal's structure and ground state.", "Without spin–orbit coupling, a narrow gap in r²SCAN of a compound of Sb, Te, Hg or Tl can be too wide as well as too narrow."], "on_the_method": {"known_error": "This sort of defect wasn't checked systematically, but donors' levels deeper than 0.1 eV were 0.4 eV from measured ones on average, and anion vacancies' 0.6 eV; formation energies were 0.5 eV off for Schottky and Frenkel pairs, nearly all in halides, and a like calculation of neutral oxygen vacancies was 0.8 eV off."}}, "run_times": {"this_property": ["Our DFT code, r²SCAN single point (10 atoms, 49 k-points): 11 s on 4 vCPUs (AMD EPYC).", "Our DFT code, HSE06 single point with band energies (10 atoms, 100 k-points, bands at 2 k-points): 40 min on 16 vCPUs (AMD EPYC).", "Our DFT code, r²SCAN single point with band energies (10 atoms, 121 k-points, bands at 4 k-points): 13 s on 4 vCPUs (AMD EPYC).", "Our DFT code, r²SCAN DFPT Γ-point phonons, permittivity and Born charges with their ground state (10 atoms, 128 k-points, 1,024-point k-mesh for the density and further k-points of its own for the field's response): 2.3 min on 16 vCPUs (AMD EPYC).", "pydefect, finite-size charge corrections, 39 runs: 2 to 3 s each on 4 vCPUs, summing to 88 s.", "Its runs, timed or not, include those on the perfect crystal, and any on an element, but not those behind its hull of competing phases."]}}